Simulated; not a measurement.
{"material": "amorphous Pr₀.₇Zr₀.₃O₁N₀.₄₃ on GaN", "family": "amorphous insulators on GaN and silicon carbide", "design": {"channel": "GaN", "host": "Pr", "guest": "Zr", "share": 0.3, "nitrogen": 0.3}, "what": "one periodic stack of amorphous Pr₀.₇Zr₀.₃O₁N₀.₄₃ and GaN(0001), with two interfaces", "formula": "Ga120Pr28Zr12H18N140O45", "method": "Quenched from the melt with the learned potential PET-MAD, and partly relaxed in r²SCAN (our DFT code) with the channel's inner planes held. The barriers use this stack's line-up, HSE06 edges for the channel, and dielectric-dependent PBE0 edges for the vibrating glass. The channel is two mirrored halves, whose backs are capped with hydrogen and face each other across a gap.", "check_against_measurements": {"summary": "Barriers for holes were compared with 18 photoemission values from three groups, mostly of simple oxides on GaN. A change of insulator within one group's values was 0.63 eV off, against 1.03 eV for predicting no change, but among the metal oxides alone it was hardly better than predicting no change. Barriers for electrons failed the same check (1.6 eV off, no better than no change), and oxynitrides, the interface's own dipole and the other properties are unchecked.", "properties": {"barrier for holes": {"bar": "missed, with an error in a change of 0.63 eV, where 0.5 was allowed and predicting no change gives 1.03", "least_change_taken_as_resolved": "0.65 eV"}}, "failed": {"barrier for electrons": "an error in a change of 1.63 eV, against a bar of 0.50 and 1.60 for predicting no change"}}, "known_limit": "Against 12 measured cases on GaN and SiC, ten of this method's conduction edges were within about 0.8 eV, as often high as low. MgO's was about 3 eV too low, and that of an oxide of Al and Ti 1.5 eV too high. So a change in the barrier for electrons between insulators was no better than predicting none. Where our DFT code holds a lanthanide's 4f shell in the core, it uses pslibrary's PAW files with an added f projector. That projector was set by agreement with VASP, so a repeat in VASP isn't wholly independent.", "caveats": ["The learned potential treated Pr as La. DFT has Pr with its 4f shell in the core, so the edges leave out any 4f levels.", "By our own rule, a cell is partly crystallised if its cations' strongest Bragg peak is over half a perfect crystal's. Glassy ones have 0.15 to 0.4 of it, and some lie between.", "The hybrid's gaps of these glasses can miss those of real films by about 2 eV either way. Silica's is 9.9 eV against a measured 8.9 (Afanas'ev and Stesmans, 2000), and MgO's barriers on GaN are 2.3 eV for holes and 0.1 for electrons, against a measured 1.2 and 2.8 (Supardan and colleagues, 2019)."], "quench_ps": 13.8, "partly_crystallised": false, "strongest_bragg_peak_of_the_cations": 0.254, "barriers_ev": {"electrons": 0.393, "holes": -0.055}, "r2scan_gap_at_one_k_point_ev": 0.48, "largest_force_left_ev_angstrom": 0.107, "structure_from_learned_potential": {"lattice_angstrom": [[9.567, 5.524, 0.0], [-9.567, 5.524, 0.0], [0.0, 0.0, 48.061]], "sites_fractional": [["Ga", 0.9989, 0.5057, 0.5831], ["Ga", 0.1792, 0.8362, 0.583], ["Ga", 0.9848, 0.9825, 0.5832], ["Ga", 0.1568, 0.3228, 0.5877], ["Ga", 0.3367, 0.6627, 0.5903], ["Ga", 0.3351, 0.1602, 0.5855], ["Ga", 0.4937, 0.4936, 0.5839], ["Ga", 0.6836, 0.8344, 0.5837], ["Ga", 0.5327, 0.0123, 0.5833], ["Ga", 0.6631, 0.3374, 0.5735], ["Ga", 0.8305, 0.6845, 0.5819], ["Ga", 0.8171, 0.1656, 0.584], ["N", 0.1733, 0.6657, 0.5715], ["N", 0.3507, 0.0022, 0.5714], ["N", 0.1617, 0.1562, 0.5733], ["N", 0.3251, 0.4927, 0.5726], ["N", 0.507, 0.8296, 0.5733], ["N", 0.4921, 0.3292, 0.5692], ["N", 0.6562, 0.6586, 0.5685], ["N", 0.8346, 0.0088, 0.5692], ["N", 0.6708, 0.1781, 0.565], ["N", 0.8312, 0.5101, 0.5714], ["N", 0.0098, 0.8321, 0.5688], ["N", 0.993, 0.3319, 0.5722], ["Ga", 0.1693, 0.6672, 0.5305], ["Ga", 0.3363, 0.0011, 0.5303], ["Ga", 0.1659, 0.1657, 0.5311], ["Ga", 0.3313, 0.4996, 0.5313], ["Ga", 0.4998, 0.831, 0.5311], ["Ga", 0.496, 0.3329, 0.5284], ["Ga", 0.6644, 0.6654, 0.5288], ["Ga", 0.8335, 0.0013, 0.5291], ["Ga", 0.667, 0.1655, 0.5262], ["Ga", 0.8359, 0.5036, 0.5287], ["Ga", 0.0022, 0.834, 0.5288], ["Ga", 0.9993, 0.3321, 0.5308], ["N", 0.0, 0.5, 0.5164], ["N", 0.1667, 0.8333, 0.5164], ["N", 0.0, 0.0, 0.5164], ["N", 0.1667, 0.3333, 0.5164], ["N", 0.3333, 0.6667, 0.5164], ["N", 0.3333, 0.1667, 0.5164], ["N", 0.5, 0.5, 0.5164], ["N", 0.6667, 0.8333, 0.5164], ["N", 0.5, 0.0, 0.5164], ["N", 0.6667, 0.3333, 0.5164], ["N", 0.8333, 0.6667, 0.5164], ["N", 0.8333, 0.1667, 0.5164], ["Ga", 0.0, 0.5, 0.4757], ["Ga", 0.1667, 0.8333, 0.4757], ["Ga", 0.0, 0.0, 0.4757], ["Ga", 0.1667, 0.3333, 0.4757], ["Ga", 0.3333, 0.6667, 0.4757], ["Ga", 0.3333, 0.1667, 0.4757], ["Ga", 0.5, 0.5, 0.4757], ["Ga", 0.6667, 0.8333, 0.4757], ["Ga", 0.5, 0.0, 0.4757], ["Ga", 0.6667, 0.3333, 0.4757], ["Ga", 0.8333, 0.6667, 0.4757], ["Ga", 0.8333, 0.1667, 0.4757], ["N", 0.1667, 0.6667, 0.4624], ["N", 0.3333, 1.0, 0.4624], ["N", 0.1667, 0.1667, 0.4624], ["N", 0.3333, 0.5, 0.4624], ["N", 0.5, 0.8333, 0.4624], ["N", 0.5, 0.3333, 0.4624], ["N", 0.6667, 0.6667, 0.4624], ["N", 0.8333, 1.0, 0.4624], ["N", 0.6667, 0.1667, 0.4624], ["N", 0.8333, 0.5, 0.4624], ["N", 0.0, 0.8333, 0.4624], ["N", 1.0, 0.3333, 0.4624], ["Ga", 0.1667, 0.6667, 0.4217], ["Ga", 0.3333, 1.0, 0.4217], ["Ga", 0.1667, 0.1667, 0.4217], ["Ga", 0.3333, 0.5, 0.4217], ["Ga", 0.5, 0.8333, 0.4217], ["Ga", 0.5, 0.3333, 0.4217], ["Ga", 0.6667, 0.6667, 0.4217], ["Ga", 0.8333, 1.0, 0.4217], ["Ga", 0.6667, 0.1667, 0.4217], ["Ga", 0.8333, 0.5, 0.4217], ["Ga", 0.0, 0.8333, 0.4217], ["Ga", 1.0, 0.3333, 0.4217], ["N", 0.0, 0.5, 0.4084], ["N", 0.1667, 0.8333, 0.4084], ["N", 0.0, 0.0, 0.4084], ["N", 0.1667, 0.3333, 0.4084], ["N", 0.3333, 0.6667, 0.4084], ["N", 0.3333, 0.1667, 0.4084], ["N", 0.5, 0.5, 0.4084], ["N", 0.6667, 0.8333, 0.4084], ["N", 0.5, 0.0, 0.4084], ["N", 0.6667, 0.3333, 0.4084], ["N", 0.8333, 0.6667, 0.4084], ["N", 0.8333, 0.1667, 0.4084], ["Ga", 0.0, 0.5, 0.3676], ["Ga", 0.1667, 0.8333, 0.3676], ["Ga", 0.0, 0.0, 0.3676], ["Ga", 0.1667, 0.3333, 0.3676], ["Ga", 0.3333, 0.6667, 0.3676], ["Ga", 0.3333, 0.1667, 0.3676], ["Ga", 0.5, 0.5, 0.3676], ["Ga", 0.6667, 0.8333, 0.3676], ["Ga", 0.5, 0.0, 0.3676], ["Ga", 0.6667, 0.3333, 0.3676], ["Ga", 0.8333, 0.6667, 0.3676], ["Ga", 0.8333, 0.1667, 0.3676], ["N", 0.1667, 0.6667, 0.3543], ["N", 0.3333, 1.0, 0.3543], ["N", 0.1667, 0.1667, 0.3543], ["N", 0.3333, 0.5, 0.3543], ["N", 0.5, 0.8333, 0.3543], ["N", 0.5, 0.3333, 0.3543], ["N", 0.6667, 0.6667, 0.3543], ["N", 0.8333, 1.0, 0.3543], ["N", 0.6667, 0.1667, 0.3543], ["N", 0.8333, 0.5, 0.3543], ["N", 0.0, 0.8333, 0.3543], ["N", 1.0, 0.3333, 0.3543], ["H", 0.3333, 1.0, 0.3331], ["H", 0.1667, 0.1667, 0.3331], ["H", 0.3333, 0.5, 0.3331], ["H", 0.5, 0.8333, 0.3331], ["H", 0.6667, 0.6667, 0.3331], ["H", 0.6667, 0.1667, 0.3331], ["H", 0.8333, 0.5, 0.3331], ["H", 0.0, 0.8333, 0.3331], ["H", 1.0, 0.3333, 0.3331], ["Ga", 0.0039, 0.4995, 0.9995], ["Ga", 0.1631, 0.8325, 0.9977], ["Ga", 0.9973, 0.9989, 0.0016], ["Ga", 0.1698, 0.3372, 0.0003], ["Ga", 0.3453, 0.6691, 0.9979], ["Ga", 0.3383, 0.1711, 0.9952], ["Ga", 0.5156, 0.4956, 0.0041], ["Ga", 0.6714, 0.8398, 0.9966], ["Ga", 0.5006, 0.0045, 0.995], ["Ga", 0.6692, 0.3499, 0.004], ["Ga", 0.8128, 0.6466, 0.002], ["Ga", 0.8372, 0.1707, 0.0008], ["N", 0.1724, 0.6686, 0.0113], ["N", 0.3314, 0.0006, 0.0102], ["N", 0.1695, 0.1666, 0.0119], ["N", 0.3417, 0.4988, 0.0128], ["N", 0.506, 0.8424, 0.0117], ["N", 0.492, 0.3216, 0.0164], ["N", 0.6656, 0.6772, 0.0153], ["N", 0.8331, 0.0024, 0.0135], ["N", 0.6677, 0.174, 0.0114], ["N", 0.8448, 0.502, 0.016], ["N", 0.9907, 0.8238, 0.0114], ["N", 0.0036, 0.3355, 0.0139], ["Ga", 0.1679, 0.6673, 0.0529], ["Ga", 0.334, 0.0009, 0.0521], ["Ga", 0.1687, 0.1674, 0.0533], ["Ga", 0.3341, 0.5004, 0.0538], ["Ga", 0.5014, 0.8351, 0.0526], ["Ga", 0.4975, 0.3305, 0.0558], ["Ga", 0.6668, 0.6696, 0.0551], ["Ga", 0.8322, 0.9992, 0.054], ["Ga", 0.6657, 0.1662, 0.0533], ["Ga", 0.8357, 0.5005, 0.0556], ["Ga", 0.9993, 0.8317, 0.0535], ["Ga", 0.0003, 0.3337, 0.0543], ["N", 0.0, 0.5, 0.0674], ["N", 0.1667, 0.8333, 0.0674], ["N", 0.0, 0.0, 0.0674], ["N", 0.1667, 0.3333, 0.0674], ["N", 0.3333, 0.6667, 0.0674], ["N", 0.3333, 0.1667, 0.0674], ["N", 0.5, 0.5, 0.0674], ["N", 0.6667, 0.8333, 0.0674], ["N", 0.5, 0.0, 0.0674], ["N", 0.6667, 0.3333, 0.0674], ["N", 0.8333, 0.6667, 0.0674], ["N", 0.8333, 0.1667, 0.0674], ["Ga", 0.0, 0.5, 0.1081], ["Ga", 0.1667, 0.8333, 0.1081], ["Ga", 0.0, 0.0, 0.1081], ["Ga", 0.1667, 0.3333, 0.1081], ["Ga", 0.3333, 0.6667, 0.1081], ["Ga", 0.3333, 0.1667, 0.1081], ["Ga", 0.5, 0.5, 0.1081], ["Ga", 0.6667, 0.8333, 0.1081], ["Ga", 0.5, 0.0, 0.1081], ["Ga", 0.6667, 0.3333, 0.1081], ["Ga", 0.8333, 0.6667, 0.1081], ["Ga", 0.8333, 0.1667, 0.1081], ["N", 0.1667, 0.6667, 0.1214], ["N", 0.3333, 1.0, 0.1214], ["N", 0.1667, 0.1667, 0.1214], ["N", 0.3333, 0.5, 0.1214], ["N", 0.5, 0.8333, 0.1214], ["N", 0.5, 0.3333, 0.1214], ["N", 0.6667, 0.6667, 0.1214], ["N", 0.8333, 1.0, 0.1214], ["N", 0.6667, 0.1667, 0.1214], ["N", 0.8333, 0.5, 0.1214], ["N", 0.0, 0.8333, 0.1214], ["N", 1.0, 0.3333, 0.1214], ["Ga", 0.1667, 0.6667, 0.1621], ["Ga", 0.3333, 1.0, 0.1621], ["Ga", 0.1667, 0.1667, 0.1621], ["Ga", 0.3333, 0.5, 0.1621], ["Ga", 0.5, 0.8333, 0.1621], ["Ga", 0.5, 0.3333, 0.1621], ["Ga", 0.6667, 0.6667, 0.1621], ["Ga", 0.8333, 1.0, 0.1621], ["Ga", 0.6667, 0.1667, 0.1621], ["Ga", 0.8333, 0.5, 0.1621], ["Ga", 0.0, 0.8333, 0.1621], ["Ga", 1.0, 0.3333, 0.1621], ["N", 0.0, 0.5, 0.1754], ["N", 0.1667, 0.8333, 0.1754], ["N", 0.0, 0.0, 0.1754], ["N", 0.1667, 0.3333, 0.1754], ["N", 0.3333, 0.6667, 0.1754], ["N", 0.3333, 0.1667, 0.1754], ["N", 0.5, 0.5, 0.1754], ["N", 0.6667, 0.8333, 0.1754], ["N", 0.5, 0.0, 0.1754], ["N", 0.6667, 0.3333, 0.1754], ["N", 0.8333, 0.6667, 0.1754], ["N", 0.8333, 0.1667, 0.1754], ["Ga", 0.0, 0.5, 0.2162], ["Ga", 0.1667, 0.8333, 0.2162], ["Ga", 0.0, 0.0, 0.2162], ["Ga", 0.1667, 0.3333, 0.2162], ["Ga", 0.3333, 0.6667, 0.2162], ["Ga", 0.3333, 0.1667, 0.2162], ["Ga", 0.5, 0.5, 0.2162], ["Ga", 0.6667, 0.8333, 0.2162], ["Ga", 0.5, 0.0, 0.2162], ["Ga", 0.6667, 0.3333, 0.2162], ["Ga", 0.8333, 0.6667, 0.2162], ["Ga", 0.8333, 0.1667, 0.2162], ["N", 0.1667, 0.6667, 0.2295], ["N", 0.3333, 1.0, 0.2295], ["N", 0.1667, 0.1667, 0.2295], ["N", 0.3333, 0.5, 0.2295], ["N", 0.5, 0.8333, 0.2295], ["N", 0.5, 0.3333, 0.2295], ["N", 0.6667, 0.6667, 0.2295], ["N", 0.8333, 1.0, 0.2295], ["N", 0.6667, 0.1667, 0.2295], ["N", 0.8333, 0.5, 0.2295], ["N", 0.0, 0.8333, 0.2295], ["N", 1.0, 0.3333, 0.2295], ["H", 0.3333, 1.0, 0.2507], ["H", 0.1667, 0.1667, 0.2507], ["H", 0.3333, 0.5, 0.2507], ["H", 0.5, 0.8333, 0.2507], ["H", 0.6667, 0.6667, 0.2507], ["H", 0.6667, 0.1667, 0.2507], ["H", 0.8333, 0.5, 0.2507], ["H", 0.0, 0.8333, 0.2507], ["H", 1.0, 0.3333, 0.2507], ["Pr", 0.0277, 0.0159, 0.874], ["Zr", 0.1126, 0.4715, 0.6428], ["O", 0.5661, 0.3818, 0.7335], ["N", 0.6773, 0.0899, 0.6162], ["O", 0.1418, 0.327, 0.9617], ["Pr", 0.8679, 0.0884, 0.6479], ["O", 0.8302, 0.4828, 0.8609], ["O", 0.7955, 0.1523, 0.8344], ["O", 0.2286, 0.0376, 0.8513], ["Pr", 0.6438, 0.6662, 0.6491], ["O", 0.6765, 0.755, 0.8502], ["O", 0.564, 0.0319, 0.7438], ["N", 0.1785, 0.5452, 0.6839], ["Zr", 0.9696, 0.1669, 0.8198], ["Pr", 0.0632, 0.9819, 0.7096], ["O", 0.0253, 0.7639, 0.6925], ["O", 0.2877, 0.8071, 0.8936], ["O", 0.0827, 0.4886, 0.9027], ["O", 0.1048, 0.0681, 0.7562], ["Zr", 0.6811, 0.0118, 0.9396], ["N", 0.5288, 0.5578, 0.7829], ["O", 0.3769, 0.9474, 0.7901], ["N", 0.4284, 0.7467, 0.7205], ["Pr", 0.0167, 0.5077, 0.7805], ["O", 0.9343, 0.7729, 0.886], ["O", 0.8464, 0.1658, 0.9618], ["O", 0.5073, 0.2182, 0.8885], ["O", 0.6168, 0.8623, 0.67], ["Zr", 0.3817, 0.8492, 0.7523], ["Pr", 0.6315, 0.34, 0.9389], ["Pr", 0.1657, 0.9828, 0.8022], ["Pr", 0.3187, 0.4408, 0.8127], ["O", 0.3717, 0.1695, 0.6234], ["Pr", 0.3522, 0.0171, 0.9205], ["O", 0.45, 0.5436, 0.68], ["Pr", 0.6826, 0.5769, 0.8735], ["N", 0.2957, 0.6583, 0.7762], ["O", 0.7796, 0.3606, 0.7812], ["Pr", 0.2025, 0.6708, 0.9377], ["N", 0.3601, 0.2092, 0.9541], ["Pr", 0.5069, 0.8013, 0.872], ["N", 0.1274, 0.303, 0.6273], ["Pr", 0.7894, 0.5821, 0.7137], ["O", 0.9092, 0.1457, 0.7176], ["O", 0.5757, 0.2253, 0.83], ["Pr", 0.577, 0.3783, 0.7838], ["O", 0.5431, 0.8753, 0.8196], ["Pr", 0.5283, 0.6085, 0.9439], ["N", 0.0741, 0.2251, 0.9094], ["Pr", 0.2379, 0.4244, 0.8832], ["Pr", 0.0586, 0.6646, 0.8662], ["O", 0.7878, 0.2718, 0.9185], ["N", 0.8317, 0.8284, 0.6107], ["O", 0.9789, 0.5169, 0.6217], ["N", 0.6651, 0.4975, 0.9756], ["Pr", 0.6417, 0.108, 0.7959], ["Pr", 0.7094, 0.8124, 0.8063], ["Zr", 0.1558, 0.7047, 0.7063], ["Pr", 0.9298, 0.7967, 0.9375], ["O", 0.1385, 0.8243, 0.9582], ["O", 0.5633, 0.1843, 0.6736], ["Pr", 0.3286, 0.3125, 0.6531], ["Pr", 0.685, 0.9243, 0.7175], ["O", 0.4701, 0.6074, 0.8971], ["O", 0.5126, 0.4776, 0.6217], ["Zr", 0.1567, 0.1649, 0.9431], ["O", 0.1901, 0.8612, 0.621], ["O", 0.9921, 0.4838, 0.9603], ["N", 0.0765, 0.3223, 0.7892], ["Zr", 0.0131, 0.1815, 0.7566], ["O", 0.1329, 0.0039, 0.9149], ["N", 0.3632, 0.654, 0.9598], ["O", 0.0037, 0.9996, 0.9628], ["N", 0.517, 0.0236, 0.9548], ["O", 0.3498, 0.2324, 0.8058], ["O", 0.6468, 0.9958, 0.8978], ["Zr", 0.4139, 0.2167, 0.8498], ["N", 0.3314, 0.6505, 0.6308], ["Zr", 0.3946, 0.6992, 0.6734], ["O", 0.3017, 0.6108, 0.843], ["Pr", 0.4194, 0.9987, 0.6427], ["O", 0.2403, 0.8816, 0.7326], ["N", 0.9895, 0.5268, 0.7261], ["Pr", 0.4631, 0.1599, 0.7153], ["O", 0.705, 0.557, 0.919], ["O", 0.7968, 0.7951, 0.7199], ["O", 0.2803, 0.1484, 0.6905], ["Pr", 0.7341, 0.2469, 0.8713], ["Pr", 0.9909, 0.7849, 0.6449], ["O", 0.8239, 0.0577, 0.7781], ["Zr", 0.9821, 0.3247, 0.9342], ["N", 0.6934, 0.8404, 0.9555], ["Pr", 0.3898, 0.535, 0.7391], ["N", 0.9622, 0.979, 0.8203], ["O", 0.3122, 0.8373, 0.6769], ["O", 0.1276, 0.2635, 0.8471], ["N", 0.1128, 0.7172, 0.8166], ["N", 0.7728, 0.5661, 0.6652], ["Pr", 0.7483, 0.3564, 0.6474], ["O", 0.9756, 0.9739, 0.6651], ["Zr", 0.3152, 0.7577, 0.8128], ["Zr", 0.0142, 0.3753, 0.7056], ["O", 0.4363, 0.4062, 0.8535], ["O", 0.1564, 0.3569, 0.7311], ["N", 0.9231, 0.3151, 0.666]]}, "structure_after_r2scan": {"lattice_angstrom": [[9.567, 5.524, 0.0], [-9.567, 5.524, 0.0], [0.0, 0.0, 48.061]], "sites_fractional": [["Ga", 0.9983, 0.5057, 0.5832], ["Ga", 0.177, 0.8363, 0.584], ["Ga", 0.9844, 0.9828, 0.5839], ["Ga", 0.1566, 0.3234, 0.5887], ["Ga", 0.3347, 0.6628, 0.5908], ["Ga", 0.3345, 0.1605, 0.586], ["Ga", 0.4934, 0.4939, 0.5842], ["Ga", 0.6832, 0.8333, 0.5842], ["Ga", 0.5318, 0.0112, 0.5833], ["Ga", 0.6621, 0.3363, 0.574], ["Ga", 0.8303, 0.684, 0.5826], ["Ga", 0.8162, 0.1648, 0.5846], ["N", 0.172, 0.6668, 0.5716], ["N", 0.3498, 0.0019, 0.5717], ["N", 0.1613, 0.1566, 0.5736], ["N", 0.325, 0.4933, 0.5728], ["N", 0.5071, 0.8292, 0.5734], ["N", 0.4918, 0.3293, 0.5694], ["N", 0.6566, 0.6585, 0.5686], ["N", 0.8338, 0.0077, 0.5696], ["N", 0.6706, 0.1775, 0.5652], ["N", 0.8303, 0.5092, 0.5713], ["N", 0.0083, 0.8327, 0.569], ["N", 0.9925, 0.3316, 0.5725], ["Ga", 0.1694, 0.6677, 0.5308], ["Ga", 0.3362, 0.0009, 0.5307], ["Ga", 0.1656, 0.1657, 0.5315], ["Ga", 0.331, 0.4996, 0.5317], ["Ga", 0.4998, 0.8307, 0.5314], ["Ga", 0.4959, 0.333, 0.5287], ["Ga", 0.6645, 0.6654, 0.529], ["Ga", 0.8335, 0.0013, 0.5294], ["Ga", 0.6671, 0.1656, 0.5265], ["Ga", 0.8357, 0.5037, 0.5289], ["Ga", 0.0021, 0.8341, 0.5291], ["Ga", 0.9992, 0.332, 0.5311], ["N", 0.0, 0.5, 0.5164], ["N", 0.1667, 0.8333, 0.5164], ["N", 0.0, 0.0, 0.5164], ["N", 0.1667, 0.3333, 0.5164], ["N", 0.3333, 0.6667, 0.5164], ["N", 0.3333, 0.1667, 0.5164], ["N", 0.5, 0.5, 0.5164], ["N", 0.6667, 0.8333, 0.5164], ["N", 0.5, 0.0, 0.5164], ["N", 0.6667, 0.3333, 0.5164], ["N", 0.8333, 0.6667, 0.5164], ["N", 0.8333, 0.1667, 0.5164], ["Ga", 0.0, 0.5, 0.4757], ["Ga", 0.1667, 0.8333, 0.4757], ["Ga", 0.0, 0.0, 0.4757], ["Ga", 0.1667, 0.3333, 0.4757], ["Ga", 0.3333, 0.6667, 0.4757], ["Ga", 0.3333, 0.1667, 0.4757], ["Ga", 0.5, 0.5, 0.4757], ["Ga", 0.6667, 0.8333, 0.4757], ["Ga", 0.5, 0.0, 0.4757], ["Ga", 0.6667, 0.3333, 0.4757], ["Ga", 0.8333, 0.6667, 0.4757], ["Ga", 0.8333, 0.1667, 0.4757], ["N", 0.1667, 0.6667, 0.4624], ["N", 0.3333, 1.0, 0.4624], ["N", 0.1667, 0.1667, 0.4624], ["N", 0.3333, 0.5, 0.4624], ["N", 0.5, 0.8333, 0.4624], ["N", 0.5, 0.3333, 0.4624], ["N", 0.6667, 0.6667, 0.4624], ["N", 0.8333, 1.0, 0.4624], ["N", 0.6667, 0.1667, 0.4624], ["N", 0.8333, 0.5, 0.4624], ["N", 0.0, 0.8333, 0.4624], ["N", 1.0, 0.3333, 0.4624], ["Ga", 0.1667, 0.6667, 0.4217], ["Ga", 0.3333, 1.0, 0.4217], ["Ga", 0.1667, 0.1667, 0.4217], ["Ga", 0.3333, 0.5, 0.4217], ["Ga", 0.5, 0.8333, 0.4217], ["Ga", 0.5, 0.3333, 0.4217], ["Ga", 0.6667, 0.6667, 0.4217], ["Ga", 0.8333, 1.0, 0.4217], ["Ga", 0.6667, 0.1667, 0.4217], ["Ga", 0.8333, 0.5, 0.4217], ["Ga", 0.0, 0.8333, 0.4217], ["Ga", 1.0, 0.3333, 0.4217], ["N", 0.0, 0.5, 0.4084], ["N", 0.1667, 0.8333, 0.4084], ["N", 0.0, 0.0, 0.4084], ["N", 0.1667, 0.3333, 0.4084], ["N", 0.3333, 0.6667, 0.4084], ["N", 0.3333, 0.1667, 0.4084], ["N", 0.5, 0.5, 0.4084], ["N", 0.6667, 0.8333, 0.4084], ["N", 0.5, 0.0, 0.4084], ["N", 0.6667, 0.3333, 0.4084], ["N", 0.8333, 0.6667, 0.4084], ["N", 0.8333, 0.1667, 0.4084], ["Ga", 0.0, 0.5, 0.3676], ["Ga", 0.1667, 0.8333, 0.3676], ["Ga", 0.0, 0.0, 0.3676], ["Ga", 0.1667, 0.3333, 0.3676], ["Ga", 0.3333, 0.6667, 0.3676], ["Ga", 0.3333, 0.1667, 0.3676], ["Ga", 0.5, 0.5, 0.3676], ["Ga", 0.6667, 0.8333, 0.3676], ["Ga", 0.5, 0.0, 0.3676], ["Ga", 0.6667, 0.3333, 0.3676], ["Ga", 0.8333, 0.6667, 0.3676], ["Ga", 0.8333, 0.1667, 0.3676], ["N", 0.1667, 0.6667, 0.3543], ["N", 0.3333, 1.0, 0.3543], ["N", 0.1667, 0.1667, 0.3543], ["N", 0.3333, 0.5, 0.3543], ["N", 0.5, 0.8333, 0.3543], ["N", 0.5, 0.3333, 0.3543], ["N", 0.6667, 0.6667, 0.3543], ["N", 0.8333, 1.0, 0.3543], ["N", 0.6667, 0.1667, 0.3543], ["N", 0.8333, 0.5, 0.3543], ["N", 0.0, 0.8333, 0.3543], ["N", 1.0, 0.3333, 0.3543], ["H", 0.3333, 1.0, 0.3331], ["H", 0.1667, 0.1667, 0.3331], ["H", 0.3333, 0.5, 0.3331], ["H", 0.5, 0.8333, 0.3331], ["H", 0.6667, 0.6667, 0.3331], ["H", 0.6667, 0.1667, 0.3331], ["H", 0.8333, 0.5, 0.3331], ["H", 0.0, 0.8333, 0.3331], ["H", 1.0, 0.3333, 0.3331], ["Ga", 0.0044, 0.4989, 0.9997], ["Ga", 0.1594, 0.8292, 0.9982], ["Ga", 0.9976, 0.9988, 0.0013], ["Ga", 0.1683, 0.3347, 0.0002], ["Ga", 0.3433, 0.6668, 0.9981], ["Ga", 0.3393, 0.1716, 0.9954], ["Ga", 0.5139, 0.495, 0.0038], ["Ga", 0.6716, 0.8429, 0.9963], ["Ga", 0.4984, 0.0037, 0.9957], ["Ga", 0.6686, 0.349, 0.0039], ["Ga", 0.8123, 0.647, 0.0017], ["Ga", 0.8367, 0.1707, 0.0011], ["N", 0.1716, 0.6677, 0.0119], ["N", 0.329, 0.999, 0.0104], ["N", 0.1695, 0.1658, 0.0123], ["N", 0.3402, 0.4964, 0.013], ["N", 0.505, 0.8417, 0.0118], ["N", 0.4927, 0.322, 0.0165], ["N", 0.6646, 0.6775, 0.0149], ["N", 0.8338, 0.0029, 0.0135], ["N", 0.6668, 0.1732, 0.0117], ["N", 0.8444, 0.5018, 0.0157], ["N", 0.9893, 0.824, 0.012], ["N", 0.0033, 0.335, 0.0141], ["Ga", 0.1678, 0.6672, 0.0529], ["Ga", 0.3334, 0.0007, 0.0521], ["Ga", 0.1687, 0.1672, 0.0531], ["Ga", 0.3338, 0.4998, 0.0537], ["Ga", 0.5013, 0.835, 0.0525], ["Ga", 0.4975, 0.3307, 0.0557], ["Ga", 0.6666, 0.6698, 0.0547], ["Ga", 0.8324, 0.9992, 0.0538], ["Ga", 0.6656, 0.1663, 0.0532], ["Ga", 0.8359, 0.5006, 0.0554], ["Ga", 0.9988, 0.8317, 0.0534], ["Ga", 0.0004, 0.3338, 0.0542], ["N", 0.0, 0.5, 0.0674], ["N", 0.1667, 0.8333, 0.0674], ["N", 0.0, 0.0, 0.0674], ["N", 0.1667, 0.3333, 0.0674], ["N", 0.3333, 0.6667, 0.0674], ["N", 0.3333, 0.1667, 0.0674], ["N", 0.5, 0.5, 0.0674], ["N", 0.6667, 0.8333, 0.0674], ["N", 0.5, 0.0, 0.0674], ["N", 0.6667, 0.3333, 0.0674], ["N", 0.8333, 0.6667, 0.0674], ["N", 0.8333, 0.1667, 0.0674], ["Ga", 0.0, 0.5, 0.1081], ["Ga", 0.1667, 0.8333, 0.1081], ["Ga", 0.0, 0.0, 0.1081], ["Ga", 0.1667, 0.3333, 0.1081], ["Ga", 0.3333, 0.6667, 0.1081], ["Ga", 0.3333, 0.1667, 0.1081], ["Ga", 0.5, 0.5, 0.1081], ["Ga", 0.6667, 0.8333, 0.1081], ["Ga", 0.5, 0.0, 0.1081], ["Ga", 0.6667, 0.3333, 0.1081], ["Ga", 0.8333, 0.6667, 0.1081], ["Ga", 0.8333, 0.1667, 0.1081], ["N", 0.1667, 0.6667, 0.1214], ["N", 0.3333, 1.0, 0.1214], ["N", 0.1667, 0.1667, 0.1214], ["N", 0.3333, 0.5, 0.1214], ["N", 0.5, 0.8333, 0.1214], ["N", 0.5, 0.3333, 0.1214], ["N", 0.6667, 0.6667, 0.1214], ["N", 0.8333, 1.0, 0.1214], ["N", 0.6667, 0.1667, 0.1214], ["N", 0.8333, 0.5, 0.1214], ["N", 0.0, 0.8333, 0.1214], ["N", 1.0, 0.3333, 0.1214], ["Ga", 0.1667, 0.6667, 0.1621], ["Ga", 0.3333, 1.0, 0.1621], ["Ga", 0.1667, 0.1667, 0.1621], ["Ga", 0.3333, 0.5, 0.1621], ["Ga", 0.5, 0.8333, 0.1621], ["Ga", 0.5, 0.3333, 0.1621], ["Ga", 0.6667, 0.6667, 0.1621], ["Ga", 0.8333, 1.0, 0.1621], ["Ga", 0.6667, 0.1667, 0.1621], ["Ga", 0.8333, 0.5, 0.1621], ["Ga", 0.0, 0.8333, 0.1621], ["Ga", 1.0, 0.3333, 0.1621], ["N", 0.0, 0.5, 0.1754], ["N", 0.1667, 0.8333, 0.1754], ["N", 0.0, 0.0, 0.1754], ["N", 0.1667, 0.3333, 0.1754], ["N", 0.3333, 0.6667, 0.1754], ["N", 0.3333, 0.1667, 0.1754], ["N", 0.5, 0.5, 0.1754], ["N", 0.6667, 0.8333, 0.1754], ["N", 0.5, 0.0, 0.1754], ["N", 0.6667, 0.3333, 0.1754], ["N", 0.8333, 0.6667, 0.1754], ["N", 0.8333, 0.1667, 0.1754], ["Ga", 0.0, 0.5, 0.2162], ["Ga", 0.1667, 0.8333, 0.2162], ["Ga", 0.0, 0.0, 0.2162], ["Ga", 0.1667, 0.3333, 0.2162], ["Ga", 0.3333, 0.6667, 0.2162], ["Ga", 0.3333, 0.1667, 0.2162], ["Ga", 0.5, 0.5, 0.2162], ["Ga", 0.6667, 0.8333, 0.2162], ["Ga", 0.5, 0.0, 0.2162], ["Ga", 0.6667, 0.3333, 0.2162], ["Ga", 0.8333, 0.6667, 0.2162], ["Ga", 0.8333, 0.1667, 0.2162], ["N", 0.1667, 0.6667, 0.2295], ["N", 0.3333, 1.0, 0.2295], ["N", 0.1667, 0.1667, 0.2295], ["N", 0.3333, 0.5, 0.2295], ["N", 0.5, 0.8333, 0.2295], ["N", 0.5, 0.3333, 0.2295], ["N", 0.6667, 0.6667, 0.2295], ["N", 0.8333, 1.0, 0.2295], ["N", 0.6667, 0.1667, 0.2295], ["N", 0.8333, 0.5, 0.2295], ["N", 0.0, 0.8333, 0.2295], ["N", 1.0, 0.3333, 0.2295], ["H", 0.3333, 1.0, 0.2507], ["H", 0.1667, 0.1667, 0.2507], ["H", 0.3333, 0.5, 0.2507], ["H", 0.5, 0.8333, 0.2507], ["H", 0.6667, 0.6667, 0.2507], ["H", 0.6667, 0.1667, 0.2507], ["H", 0.8333, 0.5, 0.2507], ["H", 0.0, 0.8333, 0.2507], ["H", 1.0, 0.3333, 0.2507], ["Pr", 0.0354, 0.0211, 0.8739], ["Zr", 0.1087, 0.4725, 0.6432], ["O", 0.5736, 0.3815, 0.7336], ["N", 0.6732, 0.0902, 0.6166], ["O", 0.1344, 0.3137, 0.9621], ["Pr", 0.8539, 0.0889, 0.651], ["O", 0.8267, 0.4837, 0.8639], ["O", 0.7959, 0.155, 0.8361], ["O", 0.235, 0.043, 0.8516], ["Pr", 0.642, 0.6678, 0.6497], ["O", 0.6807, 0.7679, 0.8534], ["O", 0.5672, 0.0398, 0.7449], ["N", 0.1755, 0.5519, 0.6842], ["Zr", 0.9683, 0.1701, 0.8204], ["Pr", 0.0627, 0.9865, 0.7114], ["O", 0.027, 0.7724, 0.6942], ["O", 0.2785, 0.8006, 0.8934], ["O", 0.0774, 0.4852, 0.9035], ["O", 0.0955, 0.0688, 0.7582], ["Zr", 0.6755, 0.0223, 0.9386], ["N", 0.5328, 0.5725, 0.7846], ["O", 0.378, 0.956, 0.7909], ["N", 0.4189, 0.7547, 0.7206], ["Pr", 0.0114, 0.5129, 0.7814], ["O", 0.9364, 0.7765, 0.8856], ["O", 0.8419, 0.165, 0.9626], ["O", 0.5052, 0.2289, 0.8886], ["O", 0.6188, 0.8677, 0.6711], ["Zr", 0.3827, 0.8646, 0.7528], ["Pr", 0.6255, 0.3449, 0.9382], ["Pr", 0.1595, 0.9838, 0.8034], ["Pr", 0.3148, 0.4465, 0.8139], ["O", 0.3714, 0.1729, 0.6236], ["Pr", 0.3663, 0.0184, 0.9164], ["O", 0.4455, 0.5471, 0.6788], ["Pr", 0.684, 0.5822, 0.8739], ["N", 0.2931, 0.6657, 0.776], ["O", 0.7739, 0.3646, 0.7836], ["Pr", 0.1974, 0.6674, 0.9373], ["N", 0.3672, 0.2151, 0.9548], ["Pr", 0.4985, 0.7989, 0.8715], ["N", 0.1277, 0.3053, 0.6283], ["Pr", 0.7914, 0.5885, 0.7147], ["O", 0.902, 0.1451, 0.7178], ["O", 0.5752, 0.2289, 0.8308], ["Pr", 0.5709, 0.3839, 0.7829], ["O", 0.5356, 0.8779, 0.8215], ["Pr", 0.5356, 0.6214, 0.9434], ["N", 0.0748, 0.2198, 0.9091], ["Pr", 0.2346, 0.4274, 0.8836], ["Pr", 0.0566, 0.6663, 0.8665], ["O", 0.7808, 0.2599, 0.9197], ["N", 0.8288, 0.8255, 0.6117], ["O", 0.9768, 0.5165, 0.6214], ["N", 0.6633, 0.4967, 0.9759], ["Pr", 0.6432, 0.1161, 0.7971], ["Pr", 0.7063, 0.82, 0.8085], ["Zr", 0.1611, 0.7151, 0.7072], ["Pr", 0.9339, 0.7989, 0.9359], ["O", 0.1213, 0.8036, 0.9597], ["O", 0.5623, 0.1881, 0.6724], ["Pr", 0.3286, 0.315, 0.6537], ["Pr", 0.6842, 0.9234, 0.7187], ["O", 0.4622, 0.609, 0.898], ["O", 0.5135, 0.4798, 0.6218], ["Zr", 0.1633, 0.1614, 0.9424], ["O", 0.1861, 0.8674, 0.6215], ["O", 0.9947, 0.4791, 0.9607], ["N", 0.077, 0.3282, 0.7897], ["Zr", 0.0079, 0.1855, 0.7572], ["O", 0.1442, 0.0012, 0.915], ["N", 0.3525, 0.6401, 0.9604], ["O", 0.0102, 0.9995, 0.9629], ["N", 0.5123, 0.0238, 0.9558], ["O", 0.3503, 0.2413, 0.8061], ["O", 0.6038, 0.9994, 0.8981], ["Zr", 0.4134, 0.2267, 0.8485], ["N", 0.3267, 0.6546, 0.6308], ["Zr", 0.3919, 0.702, 0.6737], ["O", 0.2917, 0.6149, 0.8434], ["Pr", 0.4197, 0.0025, 0.6422], ["O", 0.245, 0.8992, 0.7325], ["N", 0.9912, 0.5361, 0.7277], ["Pr", 0.4649, 0.1631, 0.7143], ["O", 0.7086, 0.5683, 0.9196], ["O", 0.7997, 0.7999, 0.7231], ["O", 0.2774, 0.155, 0.6914], ["Pr", 0.7245, 0.2465, 0.8719], ["Pr", 0.9892, 0.7958, 0.6473], ["O", 0.8219, 0.0626, 0.7799], ["Zr", 0.9813, 0.3206, 0.9348], ["N", 0.6935, 0.8511, 0.9552], ["Pr", 0.3768, 0.5483, 0.7431], ["N", 0.9609, 0.983, 0.8222], ["O", 0.311, 0.843, 0.6766], ["O", 0.1303, 0.2679, 0.8469], ["N", 0.1076, 0.7246, 0.8162], ["N", 0.7738, 0.573, 0.6659], ["Pr", 0.7486, 0.3649, 0.6475], ["O", 0.9629, 0.9732, 0.6674], ["Zr", 0.3097, 0.7633, 0.8127], ["Zr", 0.0124, 0.3834, 0.7065], ["O", 0.4369, 0.4166, 0.8539], ["O", 0.1501, 0.3605, 0.7315], ["N", 0.9191, 0.3209, 0.6667]]}, "definitions": "The barrier for holes is the channel's valence edge less the insulator's, and that for electrons is the insulator's conduction edge less the channel's. By our own rule, the glass's valence edge passes over one filled level for every 20 anions, which in oxides usually puts it 0.2 to 0.7 eV under the highest, and with nitrogen can put it further. Its conduction edge passes over up to as many empty levels that are spread over fewer than ten atoms.", "run_times": ["r²SCAN and HSE06 on the channel's crystal in our DFT code (4 atoms): 11 s on 16 vCPUs (Intel Xeon).", "melt, quench and vibrations of the glass with PET-MAD, 6 runs (97 atoms): 1,571 to 1,630 s each on 4 vCPUs (AMD EPYC).", "r²SCAN relaxation of the glass in our DFT code, 6 runs (97 atoms): 340 to 2,204 s each on 16 vCPUs (AMD EPYC, Intel Xeon).", "levels of the glass in our DFT code, once with HSE06 and twice with dielectric-dependent PBE0, 6 runs (97 atoms): 282 to 773 s each on 16 vCPUs (AMD EPYC, Intel Xeon).", "melt and quench of the insulator on the channel with PET-MAD, 10 runs (273 atoms): 1,049 to 1,931 s each on 16 vCPUs (AMD EPYC).", "r²SCAN relaxation of the stack in our DFT code, 10 runs (363 atoms): 423 to 1,764 s each on 16 vCPUs (AMD EPYC, Intel Xeon)."]}